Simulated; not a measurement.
{"formula": "FeRh3", "space_group": "I4/mmm", "property": "magnetic moments under pressure", "method": {"name": "r²SCAN, from cells of slightly less and more volume with the shape and atoms relaxed, at 0 K", "program": "dft", "known_error": "In our tests of r²SCAN on three strongly magnetic metals, the net moment's fall with pressure was within 12% of the measured one in two of them, but three times too small in YFe₂, and in 29 crystals whose d ln m/d ln V was 1 or more, another meta-GGA found no magnetic order in half, and typically differed by a factor of two in the rest."}, "notes": ["The remaining notes are on the crystal's structure and ground state.", "r²SCAN puts the magnetic metals Cr, Fe and Co too low in energy beside many of their compounds, so one that has been made can seem unstable, most of all where that element is among its competing phases.", "r²SCAN can give a metal moments that are too large, or that the real one lacks, and can choose the wrong order."], "structure": {"cell": {"a": 3.779, "c": 15.119}, "sites": [["Fe", "4e", 0, 0, 0.1239], ["Rh", "4c", 0, 0.5, 0], ["Rh", "4d", 0, 0.5, 0.25], ["Rh", "4e", 0, 0, 0.3744]], "relaxed_in": "r²SCAN", "starting_structure": "a calculated one from the Alexandria database"}, "values": {"log_moment_slope_with_log_volume": 0.68, "hydrostatic_bulk_modulus_GPa": 241}, "ground_state": {"method": "r²SCAN", "program": "dft", "energy_above_hull_meV_per_atom": 23, "magnetic_order": "antiferromagnetic"}, "notes_on_the_results": {"notes": ["With 2% less and more volume (steps of 0.02 in ln V), and the shape and atoms relaxed, in the same magnetic order, the pressure changes by +5.07 and −4.59 GPa, which is a bulk modulus of 241 GPa. Each 1% of volume changes a by 0.32% and c by 0.35%.", "The integral of the spin density's size, which is 1.12 μB per atom, changes by −1.36% when squeezed and by +1.37% when stretched, so d ln m/d ln V is 0.68."]}, "run_times": {"this_property": ["r²SCAN relaxation in a fixed cell, 5 runs (16 atoms, 392 k-points, spin-polarised): from 26 s (1 step) to 87 s (4 steps) on 16 vCPUs (Intel Xeon), summing to 4.4 min."]}}